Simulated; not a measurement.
{"formula": "ScCuZn4", "space_group": "Pmma", "property": "Bader charges", "method": {"name": "r²SCAN, with Bader's analysis of the density", "program": "our DFT code", "known_error": "In our tests on over 100 crystals, our DFT code's and VASP's mean charges of an element differed by 0.01 e in the median, and by about 0.3 e at most, in perchlorates, where our DFT code's match a calculation with all the electrons."}, "notes": ["Sites are numbered by element in the order of the structure's list, and are given only where an element's atoms differ by 0.05 e or more.", "A Bader charge is not an oxidation state: in a salt it's usually smaller, and in an alloy it also counts how the atoms share the space.", "Our own script averages the atoms' charges, and gives any maximum of the density on a bond between two like atoms of a non-metal or metalloid to those atoms.", "Electrons between the atoms, as in an electride, count as an atom's unless the density has a maximum there."], "values": {"mean_charges_e": {"Sc": 1.55, "Cu": -0.63, "Zn": -0.23}, "charges_of_unlike_sites_e": {"Zn1": -0.09, "Zn2": -0.21, "Zn3": -0.31}, "mean_basin_volumes_Å3": {"Sc": 12.1, "Cu": 15.0, "Zn": 16.1}}, "structure": {"cell": {"a": 6.95, "b": 3.959, "c": 6.656}, "sites": [["Sc", "2e", 0.25, 0, 0.3744], ["Cu", "2e", 0.25, 0, 0.7684], ["Zn", "2a", 0, 0, 0], ["Zn", "2f", 0.25, 0.5, 0.0522], ["Zn", "4j", 0.0544, 0.5, 0.6848]], "relaxed_in": "r²SCAN", "starting_structure": "a calculated one from the Alexandria database"}, "ground_state": {"method": "r²SCAN", "program": "our DFT code", "energy_above_hull_meV_per_atom": 47, "magnetic_order": "none"}, "run_times": {"this_property": ["Our DFT code, r²SCAN single point with Bader charges (12 atoms, 450 k-points): 59 s on 4 vCPUs (AMD EPYC)."]}}